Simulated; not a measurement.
{"conductor": "TiSi2 (C54)", "space_group": "Fddd (70)", "shape": "a free-standing (111) film with both faces ending in Si that, as cut, lies 0.28 Å above the next layer, of Si", "atoms_in_the_bare_cut's_repeat": "Ti4Si10", "cover_on_the_upper_face": "F", "nominal_thickness_nm_at_r²SCAN's_lattice": 0.87, "series": ["The (111) films of TiSi2 (C54) with both faces ending in Si that, as cut, lies 0.28 Å above the next layer, of Si, with F on the upper face", "Covers on the 0.87 nm (111) film of TiSi2 (C54) with both faces ending in Si that, as cut, lies 0.28 Å above the next layer, of Si"], "about": "The ballistic conductance counts the channels that are open along the current, with the atoms at rest. It's the most that this perfect periodic structure could pass, with ideal contacts, and isn't a resistivity: a real line conducts far less once it's longer than a mean free path, and roughness can scatter its surface's states most.", "method": "Plane-wave PAW DFT in VASP, in r²SCAN, PBEsol and RPBE, at 450 eV, with the datasets F, Si and Ti_pv, about 13 Å of vacuum and no dipole correction. The structure is r²SCAN's, and in PBEsol and RPBE it's scaled evenly to that method's own bulk volume, without being relaxed again. The self-consistent run, which gives the work function, has a Gaussian smearing of 0.06 eV, and k-points that span 60 Å or more. In its fixed potential we took the bands and their slopes at 202 k-points in r²SCAN. Our own script then continued each level linearly across its cell of that mesh, found the chemical potential at 300 K, and averaged the number of open channels over the electrons' energies. The bulk's values are calculated likewise, along the same direction. The nominal thickness is that of a layer that holds the conductor's atoms at the bulk's mean volume for an atom. The adsorption energy is over the bare film and half of a molecule of F2, at 0 K and with no zero-point energy, so a negative one binds. 1 fΩ m² is 10⁻¹⁵ Ω m², and one quantum is 77.5 µS.", "structure_found_by": "It's a flat cut through the crystal. It keeps r²SCAN's bulk lattice along its plane, in the shortest repeat. PBEsol relaxed all its atoms, both as cut and from a shaken start with no symmetry. The shaken one ended no lower, to within 6 meV, so r²SCAN then relaxed the other. Longer repeats and other packings weren't searched, so it needn't be the lowest form, and a real film might reconstruct or break up. One F atom in each repeat was then set on the upper face at 6 places in turn, and the whole film was shaken and relaxed in PBEsol. Those ended up to 0.67 eV apart, and r²SCAN relaxed the lowest, in any symmetry that it nearly had and that cost it no energy. It did the same for the next that was over 0.02 eV higher, and this is the lower of the two. Other coverages, other orders and starts beneath the face weren't tried. The cover has one atom in each repeat of the bare film, or 4.4 per nm². It's perfectly ordered, so it changes the bands but scatters nothing. Its atoms lie 4.8 Å apart, in rows that are 4.7 Å apart and run at 0° to [1-10] and 76° to [10-1]. r²SCAN's relaxation has 0.1 eV of smearing, and k-points that span 40 Å or more. With those it also tried a start with parallel moments and one with mixed signs. No moment of 0.1 μB stayed that lowers the cell by 3 meV, so the final runs start with no spin.", "tests": "Our sums gave free electrons' exact conductance within 1% in one, two and three dimensions, but they can miscount at a node or a small gap, usually upwards, unless the mesh there is very fine. Several metals' bulk conductances are within about 1% of those that a second code, our DFT code, gave by another method, and CoSi's and CuAl2's within 3%. A finer mesh moved most tested bulks' by at most about 1%. In seven films, of Cu, Ru, Mo, NiAl, MoP, CoSi and NbAs, a cutoff of 600 eV, 5 Å more vacuum, denser k-points or a finer mesh for the bands moved r²SCAN's conductance by at most 1.1%, its excess energy by 0.4% and its work function by 0.03 eV (0.7%). ", "lab_check": "The conductance hasn't been checked against measurements. The work functions missed our check, on 24 clean faces of ten elements, in films of 1.5 nm or more, against Derry, Kern and Worth's recommended values (as arXiv:1902.07811 quotes them). On average r²SCAN's were 0.28 eV (5.9%) off, PBEsol's 0.20 eV (4.2%) and RPBE's 0.41 eV (8.7%), mostly too low, where our mark was 5%. Their changes between faces were 38 to 43% off, against a mark of 35%, though about 89% had the right sign.", "doubts": ["Some of these results are doubtful; see the notes after them."], "results": {"r²SCAN": {"ballistic_conductance_along": {"[1-10]": {"in_quanta_of_2e2_over_h_per_nm_of_width": 4.03, "per_area_of_the_cross_section_per_fOhm_m2": 0.359, "the_bulk's_per_fOhm_m2": 0.622, "over_the_bulk's": 0.578, "over_the_bare_film's": 0.796, "quanta_with_the_chemical_potential_shifted_by_eV": {"-0.2": 3.62, "-0.1": 3.9, "+0.1": 3.74, "+0.2": 2.95}, "conductivity_over_the_bulk's_if_all_states_had_one_lifetime": 0.309}, "[10-1]": {"in_quanta_of_2e2_over_h_per_nm_of_width": 3.94, "per_area_of_the_cross_section_per_fOhm_m2": 0.351, "the_bulk's_per_fOhm_m2": 0.583, "over_the_bulk's": 0.603, "over_the_bare_film's": 0.865, "quanta_with_the_chemical_potential_shifted_by_eV": {"-0.2": 3.91, "-0.1": 3.91, "+0.1": 3.78, "+0.2": 3.46}, "conductivity_over_the_bulk's_if_all_states_had_one_lifetime": 0.371}}, "density_of_states_at_the_chemical_potential_per_eV_and_atom_of_the_conductor": 0.356, "the_bulk's_density_of_states": 0.356, "mean_of_the_two_faces'_work_functions_eV": 5.15, "adsorption_energy_eV_per_atom": -4.08}, "PBEsol": {"lengths_scaled_by": 0.9958, "ballistic_conductance_along": {"[1-10]": {"in_quanta_of_2e2_over_h_per_nm_of_width": 4.04, "per_area_of_the_cross_section_per_fOhm_m2": 0.362, "the_bulk's_per_fOhm_m2": 0.624, "over_the_bulk's": 0.58, "over_the_bare_film's": 0.775, "quanta_with_the_chemical_potential_shifted_by_eV": {"-0.2": 3.57, "-0.1": 3.9, "+0.1": 3.62, "+0.2": 2.86}, "conductivity_over_the_bulk's_if_all_states_had_one_lifetime": 0.3}, "[10-1]": {"in_quanta_of_2e2_over_h_per_nm_of_width": 3.86, "per_area_of_the_cross_section_per_fOhm_m2": 0.346, "the_bulk's_per_fOhm_m2": 0.586, "over_the_bulk's": 0.591, "over_the_bare_film's": 0.844, "quanta_with_the_chemical_potential_shifted_by_eV": {"-0.2": 3.77, "-0.1": 3.87, "+0.1": 3.71, "+0.2": 3.43}, "conductivity_over_the_bulk's_if_all_states_had_one_lifetime": 0.356}}, "density_of_states_at_the_chemical_potential_per_eV_and_atom_of_the_conductor": 0.392, "the_bulk's_density_of_states": 0.38, "mean_of_the_two_faces'_work_functions_eV": 5.09, "adsorption_energy_eV_per_atom": -3.84}, "RPBE": {"lengths_scaled_by": 1.0101, "ballistic_conductance_along": {"[1-10]": {"in_quanta_of_2e2_over_h_per_nm_of_width": 4.04, "per_area_of_the_cross_section_per_fOhm_m2": 0.357, "the_bulk's_per_fOhm_m2": 0.613, "over_the_bulk's": 0.582, "over_the_bare_film's": 0.795, "quanta_with_the_chemical_potential_shifted_by_eV": {"-0.2": 3.61, "-0.1": 3.88, "+0.1": 3.57, "+0.2": 2.81}, "conductivity_over_the_bulk's_if_all_states_had_one_lifetime": 0.306}, "[10-1]": {"in_quanta_of_2e2_over_h_per_nm_of_width": 3.95, "per_area_of_the_cross_section_per_fOhm_m2": 0.349, "the_bulk's_per_fOhm_m2": 0.576, "over_the_bulk's": 0.606, "over_the_bare_film's": 0.869, "quanta_with_the_chemical_potential_shifted_by_eV": {"-0.2": 3.8, "-0.1": 3.88, "+0.1": 3.75, "+0.2": 3.48}, "conductivity_over_the_bulk's_if_all_states_had_one_lifetime": 0.371}}, "density_of_states_at_the_chemical_potential_per_eV_and_atom_of_the_conductor": 0.403, "the_bulk's_density_of_states": 0.397, "mean_of_the_two_faces'_work_functions_eV": 5.0, "adsorption_energy_eV_per_atom": -3.65}}, "agreement_on_the_conductance_per_area": {"[1-10]": {"range_across_methods_as_percent_of_their_mean": 1, "it_is": "below the bulk's in every method"}, "[10-1]": {"range_across_methods_as_percent_of_their_mean": 1, "it_is": "below the bulk's in every method"}}, "inside_the_film": {"about": "In r²SCAN. The shares of the conductance along [1-10] weigh each state by its projections on the atoms' spheres, which favour d orbitals.", "layers": 14, "spacings_of_the_top_layers_in_the_bulk_and_here_A": [[0.279, 0.244], [0.93, 1.227], [0.326, 0.252]], "the_cover": {"atoms_per_nm2": 4.4, "height_over_the_conductor's_highest_atom_A": 1.0, "bonds_within_1.25_times_its_shortest_A": {"Si": [1.62]}, "percent_of_the_conductance": 0.5}, "percent_of_the_conductance_by_layer_from_the_top": [["Si", 2.2], ["Si", 1.9], ["Si", 2.4], ["Ti", 17.5], ["Ti", 14.9], ["Si", 1.7], ["Si", 1.8], ["Si", 2.0], ["Si", 1.8], ["Ti", 19.8], ["Ti", 22.0], ["Si", 3.8], ["Si", 4.2], ["Si", 3.5]]}, "structure_in_r²SCAN": {"repeat_A": [[4.7607, 0.0, 0.0], [1.2005, 4.7372, 0.0]], "currents'_directions": {"[1-10]": [1.0, 0.0, 0.0], "[10-1]": [0.246, 0.969, 0.0]}, "atoms_A": [["Si", 5.385, 1.791, 7.389], ["Si", 7.064, 4.236, 7.721], ["Si", 3.405, 1.601, 8.713], ["Ti", 4.675, 3.805, 8.902], ["Ti", 5.871, 1.007, 9.915], ["Si", 7.065, 3.235, 10.163], ["Si", 4.725, 5.15, 11.128], ["Si", 4.619, 2.625, 11.372], ["Si", 7.027, 4.527, 12.378], ["Ti", 7.008, 2.023, 12.697], ["Ti", 4.681, 3.928, 13.525], ["Si", 4.705, 1.419, 13.777], ["Si", 7.484, 3.152, 15.004], ["Si", 2.951, 0.86, 15.248], ["F", 1.865, 3.75, 16.246]]}, "notes_on_the_results": {"doubts": ["Of the bare film. An atom moved by 0.7 Å from the ideal cut, so this has partly rebuilt itself, and may no longer have the named faces or the crystal's packing."]}, "run_times": ["r²SCAN relaxation of a bulk crystal, in VASP, 4 runs (2 to 6 atoms): 14 to 345 s each on 16 vCPUs (AMD EPYC, Intel Xeon).", "r²SCAN bands of a bulk crystal, in VASP (6 atoms): 865 s on 32 vCPUs (AMD EPYC).", "PBEsol relaxation of a bulk crystal, in VASP, 4 runs (2 to 6 atoms): 5 to 232 s each on 16 vCPUs (AMD EPYC, Intel Xeon).", "PBEsol bands of a bulk crystal, in VASP (6 atoms): 338 s on 32 vCPUs (Intel Xeon).", "RPBE relaxation of a bulk crystal, in VASP, 4 runs (2 to 6 atoms): 10 to 154 s each on 16 vCPUs (AMD EPYC, Intel Xeon).", "RPBE bands of a bulk crystal, in VASP (6 atoms): 447 s on 32 vCPUs (AMD EPYC).", "PBEsol relaxation of a film, in VASP, 10 runs (14 to 15 atoms): 161 to 2,172 s each on 16 vCPUs (AMD EPYC, Intel Xeon).", "r²SCAN relaxation of a film, in VASP, 3 runs (14 to 15 atoms): 2,803 to 3,559 s each on 16 vCPUs (AMD EPYC).", "r²SCAN single point of a film, in VASP, 7 runs (14 to 15 atoms): 803 to 1,706 s each on 16 vCPUs (AMD EPYC, Intel Xeon).", "r²SCAN bands of a film, in VASP, 2 runs (14 to 15 atoms): 2,673 to 2,763 s each on 16 vCPUs (AMD EPYC, Intel Xeon).", "r²SCAN single point of a bulk crystal, in VASP, 2 runs (2 to 6 atoms): 27 to 905 s each on 16 vCPUs (AMD EPYC).", "PBEsol bands of a film, in VASP, 2 runs (14 to 15 atoms): 1,292 to 1,774 s each on 16 vCPUs (AMD EPYC, Intel Xeon).", "PBEsol single point of a bulk crystal, in VASP, 2 runs (2 to 6 atoms): 9 to 405 s each on 16 vCPUs (AMD EPYC, Intel Xeon).", "RPBE bands of a film, in VASP, 2 runs (14 to 15 atoms): 1,062 to 1,333 s each on 16 vCPUs (Intel Xeon).", "RPBE single point of a bulk crystal, in VASP, 2 runs (2 to 6 atoms): 9 to 542 s each on 16 vCPUs (AMD EPYC, Intel Xeon).", "PBEsol relaxation of a film, in VASP, which ended unfinished, 4 runs (15 atoms): 1,881 to 3,960 s each on 16 vCPUs (AMD EPYC, Intel Xeon).", "r²SCAN relaxation of a molecule, in VASP, 2 runs (2 atoms): 22 to 31 s each on 16 vCPUs (AMD EPYC).", "r²SCAN single point of a molecule, in VASP (2 atoms): 42 s on 16 vCPUs (AMD EPYC).", "PBEsol single point of a film, in VASP (14 atoms): 367 s on 16 vCPUs (AMD EPYC).", "PBEsol relaxation of a molecule, in VASP, 2 runs (2 atoms): 6 to 47 s each on 16 vCPUs (AMD EPYC).", "PBEsol single point of a molecule, in VASP (2 atoms): 12 s on 16 vCPUs (AMD EPYC).", "RPBE single point of a film, in VASP (14 atoms): 708 s on 16 vCPUs (Intel Xeon).", "RPBE relaxation of a molecule, in VASP, 2 runs (2 atoms): 8 to 17 s each on 16 vCPUs (AMD EPYC).", "RPBE single point of a molecule, in VASP (2 atoms): 12 s on 16 vCPUs (AMD EPYC)."]}